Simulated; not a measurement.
{"material": "amorphous SiO₂/largely crystalline HfO₂ with an oxide layer of 75% Ge and 25% B", "family": "dipole layers between amorphous silica and largely crystalline hafnia", "design": {"dopant": "Ge", "codopant": "B", "share": 25}, "added_cations_1e14_per_cm2": {"B": 1.81, "Ge": 5.44}, "method": "Learned potentials made this structure. NEP89 quenched the two films, and PET-MAD relaxed them, and then, with every mass set to 25 u, melted the middle of the stack at 5000 K, held it at 3200 K for 4.5 ps, cooled it to 1400 K in 9 ps and then to 100 K, and relaxed it. r²SCAN at 500 eV (PAW, Γ point, dipole correction) then relaxed it for up to 12 steps, towards 0.12 eV/Å. Atoms tagged 0 stayed where the potentials put them, and those tagged 2 moved as one body. The undoped stacks' and crystalline oxides' values were calculated beforehand in the DFT code, with the same PAW files. A threshold shift is the vacuum step of a blank, which is the same stack with a layer of HfO₂, less this stack's.", "check_against_measurements": "This method missed its check: for six elements, differences between mean shifts were 0.32 V off, where 0.25 was allowed and predicting no change gives 0.44. That supports a large change's direction, and not its size. The other quantities are unchecked. No measured shift was compared for B. No measured shift was compared for Ge.", "limits": "There is no silicon channel, gate metal or fixed charge, and the layer was put at the interface by hand. The potentials have no explicit long-range electrostatics. PET-MAD's energies favour large dipoles more than r²SCAN's do, so it probably exaggerates differences between layers. The slab's free faces can set its gap. The melt's height is fixed by an assumed volume for each oxide, which the added thickness mostly repeats.", "note": "This is one small glass. Its step scatters from glass to glass by 0.6 to 1.2 V, depending on the layer, so only the mean of many is a prediction. A state's shares are as the DFT code divides it among the atoms, and another division would give other shares.", "zero_of_the_shifts": "The blank only adds HfO₂ to HfO₂, which should shift nothing, yet its vacuum step lies 0.26 ± 0.05 V from that of the stack with no layer, for an unknown cause. So the zero of these shifts is unsure by about that much, and those from the blank were mostly more negative than the measured ones. This layer's mean shift is negative from the blank and positive from the stack with no layer, so the calculation doesn't show which way it moves a threshold.", "threshold_shift_of_all_cells_V": {"mean": -0.161, "standard_error": 0.087, "cells": 124, "mean_from_the_stack_with_no_layer": 0.099}, "r2SCAN": {"vacuum_step_hafnia_less_silica_eV": -1.847, "slab_gap_eV": 3.798, "highest_filled_state_shares": {"Si": 0.01, "O": 0.95, "Hf": 0.03, "Ge": 0.0, "B": 0.0}, "lowest_empty_state_shares": {"Si": 0.0, "O": 0.54, "Hf": 0.12, "Ge": 0.34, "B": 0.0}, "threshold_shift_V": 0.58, "largest_force_left_eV_per_angstrom": 0.603, "dopants": {"B": {"effective_coordination_number": 2.99, "oxygen_bond_angstrom": 1.364, "share_of_its_oxygens_on_Si": 0.5, "share_of_its_oxygens_on_Hf": 0.33}, "Ge": {"effective_coordination_number": 4.1, "oxygen_bond_angstrom": 1.775, "share_of_its_oxygens_on_Si": 0.22, "share_of_its_oxygens_on_Hf": 0.74}}, "Si_O_Si_bridges": 42, "oxygens_on_one_Si": 12, "O_O_bonds": 0}, "structure_from_the_learned_potentials": {"cell_angstrom": [10.5, 10.5, 29.0], "elements": "Si O Si O O O O O O Si O O Si O O O Si O O O Si O O O Si O O O O O Si O Si Si Si Si Si Si O O O O O Si Si O O O Si O O Si O Si Si O O Si O Si O O O O Si O O O O O Si O O O O Hf O O O O Hf O O Hf O Hf Hf O O O O O Hf O Hf O Hf O Hf Hf Hf O Hf O Hf O Hf O Hf O O Hf O O Hf O Hf O O O O O O Hf Hf Hf Hf O O O O Hf O O O O O O O O O Hf O O O Ge B O Ge O Ge O Ge O Ge O O O O O O O O O O Ge B", "tags": "11010110011110111000000011111010111100011100100100101001100110111001000112222112122212121111211211121212221122211211221112111221122222221111221211111111111111111111111", "positions_angstrom": [[9.189, 4.088, 12.694], [8.063, 1.743, 10.282], [9.562, 9.841, 6.512], [10.036, 8.198, 11.739], [8.583, 8.67, 5.904], [8.56, 5.35, 11.889], [10.431, 3.497, 11.883], [3.155, 3.699, 8.068], [9.185, 4.072, 5.808], [2.643, 5.877, 11.248], [1.286, 8.322, 9.67], [2.003, 1.878, 12.103], [8.087, 7.938, 9.602], [2.905, 9.26, 7.8], [2.053, 0.238, 9.905], [4.092, 5.138, 13.836], [2.539, 9.29, 9.362], [1.441, 1.63, 7.503], [7.373, 2.01, 5.987], [2.531, 6.176, 7.517], [7.741, 3.559, 6.438], [5.068, 5.57, 7.797], [2.299, 7.861, 5.577], [6.284, 1.317, 8.259], [3.792, 8.662, 11.822], [1.372, 3.043, 9.814], [9.469, 7.069, 9.456], [4.308, 4.076, 16.273], [10.308, 0.239, 11.784], [8.574, 0.166, 7.529], [9.173, 9.595, 11.582], [7.752, 3.458, 8.094], [6.38, 10.209, 12.969], [7.057, 2.451, 9.17], [3.296, 4.343, 14.995], [7.091, 2.263, 11.526], [7.122, 0.737, 7.002], [2.515, 6.272, 5.9], [0.587, 4.054, 7.523], [5.214, 9.13, 12.499], [6.152, 1.132, 12.202], [3.486, 5.699, 9.882], [2.121, 0.061, 5.599], [1.067, 1.28, 5.934], [7.441, 6.462, 12.24], [4.037, 5.784, 5.423], [10.129, 0.573, 5.6], [1.059, 6.176, 10.977], [3.575, 5.255, 8.352], [0.416, 9.106, 7.024], [2.488, 4.394, 11.885], [7.108, 8.424, 6.603], [7.946, 3.003, 12.684], [5.492, 5.781, 6.237], [1.964, 9.177, 6.474], [8.514, 9.439, 10.091], [7.928, 9.797, 12.611], [1.657, 3.068, 8.239], [7.347, 8.009, 8.163], [1.446, 3.233, 11.423], [7.232, 7.315, 10.86], [6.373, 9.893, 6.444], [3.358, 7.095, 12.073], [3.864, 8.854, 10.203], [0.204, 7.424, 10.456], [0.985, 2.749, 5.225], [1.237, 5.369, 5.352], [6.182, 3.13, 10.405], [6.233, 7.219, 5.971], [6.572, 4.59, 5.911], [0.334, 4.105, 5.922], [5.979, 5.825, 12.587], [9.497, 1.999, 18.436], [2.334, 8.14, 21.954], [0.571, 3.207, 23.77], [4.083, 7.027, 22.241], [5.828, 5.62, 21.755], [0.762, 1.504, 20.043], [5.648, 0.948, 17.884], [7.587, 0.4, 23.706], [5.813, 0.132, 19.72], [4.079, 3.211, 23.768], [0.577, 0.398, 23.712], [4.076, 1.776, 22.243], [0.525, 6.071, 17.863], [0.583, 7.024, 22.248], [9.436, 5.876, 19.591], [7.574, 3.21, 23.765], [8.02, 4.484, 18.884], [0.628, 6.857, 20.179], [2.232, 8.391, 18.68], [2.52, 0.682, 17.894], [9.325, 4.36, 23.343], [9.682, 4.512, 14.168], [5.942, 5.38, 19.684], [2.321, 0.364, 21.758], [9.098, 0.36, 19.632], [4.231, 9.219, 16.618], [6.235, 9.989, 16.472], [2.325, 4.359, 23.343], [2.237, 10.251, 19.67], [5.826, 2.891, 21.948], [0.454, 8.163, 17.662], [4.075, 5.651, 23.709], [0.573, 1.773, 22.241], [4.089, 8.459, 23.769], [6.178, 4.853, 16.615], [4.1, 9.411, 19.831], [5.828, 4.361, 23.337], [7.582, 8.46, 23.767], [5.833, 8.143, 21.946], [4.155, 7.796, 18.337], [10.21, 3.733, 17.089], [9.326, 5.62, 21.762], [2.074, 5.59, 19.281], [5.851, 6.35, 17.945], [9.336, 9.612, 23.338], [9.336, 8.141, 21.954], [5.314, 3.826, 18.662], [3.133, 6.186, 17.776], [7.446, 1.5, 20.146], [0.587, 8.456, 23.775], [1.369, 9.173, 16.277], [4.096, 2.348, 17.998], [0.008, 5.296, 15.79], [7.578, 1.776, 22.237], [5.836, 9.609, 23.338], [7.524, 6.753, 20.092], [4.113, 1.519, 19.976], [5.83, 0.367, 21.755], [7.574, 5.652, 23.715], [7.582, 7.027, 22.242], [4.079, 0.4, 23.711], [2.324, 2.888, 21.958], [9.331, 0.366, 21.751], [2.319, 5.615, 21.759], [2.279, 3.462, 18.487], [7.236, 3.067, 16.612], [4.168, 6.494, 20.062], [0.199, 9.643, 19.135], [0.577, 5.648, 23.72], [2.334, 9.609, 23.343], [9.037, 7.496, 18.302], [9.325, 2.894, 21.949], [8.113, 10.076, 17.906], [7.686, 8.451, 18.797], [3.165, 1.696, 15.025], [2.948, 2.866, 14.412], [8.204, 7.122, 15.314], [5.975, 5.914, 14.968], [8.563, 3.307, 17.644], [2.425, 0.569, 14.791], [1.559, 0.295, 11.6], [9.978, 7.296, 15.685], [2.753, 10.225, 16.317], [0.281, 4.294, 19.793], [6.245, 10.443, 14.571], [6.009, 8.827, 18.413], [2.543, 9.565, 12.384], [8.175, 5.581, 16.221], [7.255, 8.33, 16.106], [7.666, 9.421, 20.273], [4.034, 1.506, 16.086], [7.967, 7.24, 13.581], [1.902, 5.057, 15.363], [0.621, 2.862, 18.846], [5.352, 5.645, 13.784]]}, "structure_after_r2SCAN": {"cell_angstrom": [10.5, 10.5, 29.0], "elements": "Si O Si O O O O O O Si O O Si O O O Si O O O Si O O O Si O O O O O Si O Si Si Si Si Si Si O O O O O Si Si O O O Si O O Si O Si Si O O Si O Si O O O O Si O O O O O Si O O O O Hf O O O O Hf O O Hf O Hf Hf O O O O O Hf O Hf O Hf O Hf Hf Hf O Hf O Hf O Hf O Hf O O Hf O O Hf O Hf O O O O O O Hf Hf Hf Hf O O O O Hf O O O O O O O O O Hf O O O Ge B O Ge O Ge O Ge O Ge O O O O O O O O O O Ge B", "tags": "11010110011110111000000011111010111100011100100100101001100110111001000112222112122212121111211211121212221122211211221112111221122222221111221211111111111111111111111", "positions_angstrom": [[9.132, 3.993, 12.67], [8.072, 1.705, 10.253], [9.562, 9.841, 6.512], [10.027, 8.082, 11.714], [8.583, 8.67, 5.904], [8.515, 5.281, 11.901], [10.392, 3.427, 11.872], [3.155, 3.699, 8.068], [9.185, 4.072, 5.808], [2.629, 5.797, 11.245], [1.228, 8.308, 9.637], [1.977, 1.821, 12.102], [8.091, 7.872, 9.582], [2.905, 9.26, 7.8], [2.101, 0.193, 9.904], [4.156, 4.782, 13.787], [2.52, 9.233, 9.346], [1.441, 1.63, 7.503], [7.373, 2.01, 5.987], [2.531, 6.176, 7.517], [7.741, 3.559, 6.438], [5.068, 5.57, 7.797], [2.299, 7.861, 5.577], [6.284, 1.317, 8.259], [3.785, 8.543, 11.78], [1.348, 3.008, 9.807], [9.451, 6.973, 9.42], [4.282, 3.825, 16.29], [10.351, 0.131, 11.77], [8.574, 0.166, 7.529], [9.214, 9.503, 11.543], [7.752, 3.458, 8.094], [6.39, 10.078, 12.829], [7.062, 2.441, 9.158], [3.31, 4.07, 14.974], [7.066, 2.187, 11.485], [7.122, 0.737, 7.002], [2.515, 6.272, 5.9], [0.587, 4.054, 7.523], [5.243, 8.99, 12.369], [6.136, 1.014, 12.103], [3.502, 5.642, 9.899], [2.121, 0.061, 5.599], [1.067, 1.28, 5.934], [7.39, 6.395, 12.218], [4.037, 5.784, 5.423], [10.129, 0.573, 5.6], [1.068, 6.111, 10.905], [3.575, 5.255, 8.352], [0.416, 9.106, 7.024], [2.436, 4.329, 11.897], [7.108, 8.424, 6.603], [7.894, 2.911, 12.669], [5.492, 5.781, 6.237], [1.964, 9.177, 6.474], [8.57, 9.361, 10.052], [7.952, 9.718, 12.534], [1.657, 3.068, 8.239], [7.347, 8.009, 8.163], [1.408, 3.168, 11.41], [7.224, 7.257, 10.842], [6.373, 9.893, 6.444], [3.336, 6.996, 12.11], [3.817, 8.693, 10.163], [0.19, 7.347, 10.404], [0.985, 2.749, 5.225], [1.237, 5.369, 5.352], [6.172, 3.088, 10.396], [6.233, 7.219, 5.971], [6.572, 4.59, 5.911], [0.334, 4.105, 5.922], [5.944, 5.735, 12.583], [9.447, 1.822, 18.451], [2.291, 7.804, 21.901], [0.528, 2.871, 23.716], [4.04, 6.69, 22.188], [5.785, 5.284, 21.702], [0.786, 1.277, 19.984], [5.653, 0.819, 17.925], [7.544, 0.064, 23.653], [5.827, -0.183, 19.668], [4.036, 2.875, 23.715], [0.534, 0.062, 23.659], [4.034, 1.439, 22.19], [0.482, 5.838, 17.784], [0.54, 6.688, 22.195], [9.344, 5.661, 19.516], [7.532, 2.873, 23.712], [7.996, 4.276, 18.674], [0.602, 6.613, 20.083], [2.259, 8.303, 18.508], [2.554, 0.486, 17.7], [9.282, 4.023, 23.29], [9.624, 4.388, 14.147], [5.918, 5.136, 19.65], [2.278, 0.027, 21.705], [9.056, 0.073, 19.528], [4.091, 8.941, 16.479], [5.859, 10.049, 16.312], [2.282, 4.022, 23.29], [2.316, 10.108, 19.583], [5.784, 2.555, 21.895], [0.418, 7.922, 17.689], [4.032, 5.314, 23.656], [0.53, 1.437, 22.188], [4.046, 8.123, 23.716], [6.183, 4.685, 16.582], [4.115, 9.102, 19.821], [5.785, 4.024, 23.284], [7.539, 8.123, 23.714], [5.79, 7.807, 21.893], [4.148, 7.566, 18.315], [10.177, 3.471, 16.931], [9.283, 5.283, 21.709], [2.03, 5.302, 19.231], [5.81, 6.158, 17.928], [9.293, 9.275, 23.285], [9.293, 7.805, 21.901], [5.304, 3.572, 18.619], [3.057, 5.995, 17.749], [7.409, 1.195, 20.116], [0.544, 8.12, 23.722], [1.122, 8.955, 16.178], [4.111, 2.156, 17.86], [0.024, 5.099, 15.746], [7.535, 1.439, 22.184], [5.793, 9.272, 23.285], [7.509, 6.307, 20.142], [3.969, 1.186, 19.888], [5.787, 0.03, 21.702], [7.531, 5.316, 23.662], [7.54, 6.69, 22.189], [4.036, 0.064, 23.658], [2.281, 2.551, 21.904], [9.288, 0.03, 21.698], [2.276, 5.279, 21.706], [2.24, 3.218, 18.422], [7.193, 2.857, 16.482], [4.12, 6.231, 20.021], [0.209, 9.439, 19.095], [0.534, 5.312, 23.666], [2.291, 9.273, 23.29], [8.966, 7.323, 18.245], [9.282, 2.557, 21.896], [8.188, 10.129, 17.627], [7.675, 8.469, 18.063], [3.414, 1.362, 14.991], [2.996, 2.539, 14.507], [8.17, 7.003, 15.271], [5.85, 5.819, 14.982], [8.551, 3.039, 17.501], [2.61, 0.275, 14.773], [1.591, 0.231, 11.581], [9.927, 7.104, 15.622], [2.57, 9.851, 16.262], [0.217, 4.073, 19.715], [6.225, 10.249, 14.42], [5.921, 8.769, 18.132], [2.578, 9.494, 12.35], [8.092, 5.456, 16.146], [7.269, 8.255, 16.171], [7.63, 9.118, 19.838], [4.448, 1.182, 15.908], [7.862, 7.209, 13.57], [1.916, 4.822, 15.279], [0.58, 2.627, 18.815], [5.323, 5.474, 13.773]]}, "run_times": ["melt and quench of 2 cells with the learned potential PET-MAD, 64 runs (167 atoms): 2,628 to 5,734 s each on 4 vCPUs (AMD EPYC, Intel Xeon).", "r²SCAN relaxation, 127 runs (167 atoms): 89 to 947 s each on 16 vCPUs (AMD EPYC, Intel Xeon).", "HSE06 single point, 4 runs (167 atoms): 550 to 1,149 s each on 16 vCPUs (AMD EPYC, Intel Xeon)."]}